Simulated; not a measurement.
{"formula": "Ca2In2O5", "space_group": "Pnma", "property": "refractive index and optical absorption", "method": {"name": "r²SCAN by independent particles, moved to HSE06's gap, without excitons, local fields, phonons or spin–orbit coupling", "program": "dft", "known_error": "In our tests on 54 crystals with direct gaps over 1.2 eV, it missed the refractive index measured below the gap by 3% on average, while Abbe numbers were about a quarter too high, and absorption near the edge was often only half the measured."}, "notes": ["The onsets share the error of HSE06's gap. In our tests on 31 oxides and halides of Zn, Cd, Ga, In, Ge, Sn or Sb, HSE06's gap was nearly always narrower than the measured one, by 0.55 eV on average.", "The remaining notes are on the crystal's structure and ground state.", "The gap of an oxide of Zn, Cd, In or tetravalent Sn in r²SCAN is often half the real one."], "caution": "The crystal's structure or ground state is in some doubt; see the notes after the results.", "structure": {"cell": {"a": 5.847, "b": 15.05, "c": 5.807}, "sites": [["Ca", "8d", 0.0603, 0.1105, 0.4831], ["In", "4a", 0, 0, 0], ["In", "4c", 0.0748, 0.25, 0.9545], ["O", "4c", 0.4273, 0.25, 0.8801], ["O", "8d", 0.054, 0.6399, 0.8888], ["O", "8d", 0.1995, 0.5298, 0.3038]], "relaxed_in": "r²SCAN", "starting_structure": "a calculated one from the Materials Project"}, "values": {"refractive_index_at_long_wavelengths": 1.92, "electronic_permittivity": 3.67, "refractive_index_at_589_nm": 1.97, "refractive_index_at_589_nm_by_polarisation": {"along a": 1.98, "along b": 1.98, "along c": 1.96}, "birefringence_at_long_wavelengths": 0.022, "birefringence_at_589_nm": 0.027, "abbe_number": null, "onset_of_direct_absorption_at_1_per_μm_eV": 3.46, "onset_above_band_gap_eV": 0.78, "onset_of_direct_absorption_at_10_per_μm_eV": 4.07, "direct_absorption_at_589_nm_per_μm": 0, "efficiency_of_an_ideal_solar_cell_0.5_μm_thick_by_direct_absorption_percent": 1.2}, "ground_state": {"method": "r²SCAN", "program": "dft", "energy_above_hull_meV_per_atom": 70, "magnetic_order": "none"}, "notes_on_the_results": {"notes": ["Every transition is moved up by 0.83 eV, which makes the least direct gap 2.68 eV, as in HSE06. That is also its band gap.", "The transition across r²SCAN's least direct gap, at Γ, is forbidden or nearly so: its Kane energy 2|p|²/m is under 0.01 eV. The first transition at that point whose mean Kane energy is 1 eV or more lies 0.75 eV higher.", "Direct absorption that is under 1 per μm, but can still matter in a thick piece, begins at the least direct gap of 2.68 eV.", "The polarisations' onsets lie close together: their spread, from where one reaches 1 per μm to where all do, is 0.07 eV.", "Up to 10 eV, the mean ε₂, smoothed, has peaks of 2.1 at 6.1 eV and 4.1 at 8.9 eV.", "The mean index rises by 0.0457 from 656 to 486 nm, for an Abbe number of 21.3, which doesn't count, since the crystal absorbs at or near those wavelengths.", "Sunlight (AM1.5G) offers 4.2 mA/cm² above the band gap of 2.68 eV, of which a film 500 nm thick on a mirror, with no reflection at its front, absorbs 0.6. With only the radiative loss of a perfect absorber with that gap, a film's efficiency would be 1.2%.", "The remaining notes are on the crystal's structure and ground state.", "Learned potentials relaxed some other structures of this formula and put them higher, and DFT didn't calculate them, so one may still be lower."]}, "run_times": {"this_property": ["HSE06 single point with band energies (36 atoms, 18 k-points, bands at 2 k-points): 35 s on 16 vCPUs (AMD EPYC).", "r²SCAN single point with independent-particle optics, 2 runs (36 atoms, 32 k-points): 61 s (1 k-point for the optics, 92 empty bands) and 22 min (149 empty bands) on 4 vCPUs (AMD EPYC).", "Together these used 1.7 vCPU-hours."]}}